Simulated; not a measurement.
{"formula": "Ba2Sr", "space_group": "I4/mmm", "property": "optical response and colour of a metal", "method": {"name": "r²SCAN", "program": "dft", "known_error": "In our tests on 21 metals, its reflectance near 633 nm missed the measured one by 4 percentage points in the median, but by 19 to 28 in copper, TiN and AuAl₂, and in an earlier test by 38 in VN."}, "notes": ["The spectrum is that of independent particles, without local fields or spin–orbit coupling. The free electrons' damping isn't calculated, but taken as 0.1 eV. The transitions between bands are smeared by 0.1 eV, and their lifetimes, which would smooth peaks and dips, are left out.", "A reflectance is a flat surface's at normal incidence, and the colour is that of its mirror reflection in daylight. They and ε are means over polarisations. The film is free-standing and has that mean ε, and the sunlight is AM1.5G. The sphere is far smaller than the wavelength, and a value for a range is a mean over photon energy.", "These are the figures of the magnetic order that is given, and can change much with that order. The plasma energy and colour can be far off if the moments are false.", "The lowest plasmon is taken as the first energy at which ε₁ rises through zero with an ε₂ under 2, or under 5 if that zero is sharp. The strongest peak of energy loss can lie far higher."], "caution": "The crystal's structure or ground state is in some doubt; see the notes after the results.", "values": {"unscreened_plasma_energy_of_free_electrons_eV": 1.98, "least_unscreened_plasma_energy_over_polarisations_eV": 1.78, "polarisation_of_plasmon_and_onset": "along c", "lowest_plasmon_eV": 3.49, "interband_onset_eV": null, "width_of_clear_window_above_plasmon_eV": 0.0, "reflectance_percent": {"450 nm": 50, "550 nm": 52, "633 nm": 58, "650 nm": 57}, "permittivity_at_633_nm": {"ε1": -5.4, "ε2": 7.3}, "interband_ε2": {"0.5 eV": 37, "0.75 eV": 27, "1 eV": 21, "1.25 eV": 15, "1.5 eV": 11, "2 eV": 6.7, "3 eV": 2.6, "5 eV": 1.3}, "plasmonic_quality_−ε1/ε2_at_633_nm": 0.74, "colour_CIELAB": {"L*": 78, "a*": 3, "b*": 5, "C*": 6}, "sunlight_absorbed_by_an_opaque_piece_percent": 45, "daylight_through_a_10_nm_film_percent": 56, "width_of_hyperbolic_range_eV": 0.0, "absorption_of_a_small_sphere_in_water_um2_per_um3": {"400 to 700 nm": 56, "700 to 1350 nm": 11}, "mean_interband_ε2_from_800_to_2500_nm": 21}, "structure": {"cell": {"a": 5.009, "c": 15.309}, "sites": [["Ba", "4e", 0, 0, 0.3381], ["Sr", "2a", 0, 0, 0]], "relaxed_in": "r²SCAN", "starting_structure": "a calculated one from the Alexandria database"}, "ground_state": {"method": "r²SCAN", "program": "dft", "energy_above_hull_meV_per_atom": 1, "magnetic_order": "ferromagnetic"}, "notes_on_the_results": {"notes": ["The free electrons' plasma energy is 1.98 eV (1.8 across c and 2.3 along c). The plasmon is given for light polarised along c, where the crystal conducts best. With the transitions between bands, the lowest plasmon lies at 3.49 eV, where that polarisation's ε₁ rises through zero and ε₂, with the free electrons' part, is 2.1. With such a loss a zero counts only if its width is under a fifth of its energy, and this one's width is 0.66 eV. By axis, the lowest plasmons are: 3.77 eV across c and 3.49 eV along c.", "Up to 8 eV, the mean ε₂ of the transitions between bands has a local peak of 3.5 at 4.2 eV. For light polarised along c, the ε₂ of the transitions between bands is already over 1 at 0.3 eV, the lowest energy that is looked at, so no onset is given. It is over 1 at the plasmon, so no clear window, in which it would stay under 1, opens there.", "At 633 nm, depending on the polarisation, it reflects 56% across c and 61% along c, a contrast of 6 points by the unrounded values.", "Between 0.5 and 5 eV, a small sphere of it in water absorbs with its most prominent peak at 4.59 eV, where its cross-section for each volume is 110 μm² per μm³ and ε is −1.4 + 2.2i. The sphere's plasmon needs ε₁ near −3.5 and a small ε₂.", "From 3.83 eV to 4.16 eV, ε₁ is negative for one polarisation and positive for another, and that is the widest of several such stretches. But to count as hyperbolic it has to be larger in size than ε₂ in both, and no such range is 0.05 eV wide. Within that stretch it comes nearest at 4.00 eV, where ε is 0.60 + 2.7i across c and −0.81 + 3.6i along c.", "The remaining notes are on the crystal's structure and ground state.", "The crystal's relaxation moved far from the starting structure.", "DFT often gives a metal weak moments that the real one lacks, so this one's may not be real."]}, "run_times": {"this_property": ["r²SCAN single point with independent-particle optics (3 atoms, 1,125 k-points, 81 bands, k·p interpolation between the k-points, spin-polarised): 61 s on 4 vCPUs (AMD EPYC)."]}}